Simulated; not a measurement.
{"formula": "SrVH2O", "space_group": "I4/mcm", "property": "Bader charges", "method": {"name": "r²SCAN, with Bader's analysis of the density", "program": "our DFT code", "known_error": "In our tests on over 100 crystals, our DFT code's and VASP's mean charges of an element differed by 0.01 e in the median, and by about 0.3 e at most, in perchlorates, where our DFT code's match a calculation with all the electrons."}, "notes": ["A Bader charge is not an oxidation state: in a salt it's usually smaller, and in an alloy it also counts how the atoms share the space.", "Our own script averages the atoms' charges, and gives any maximum of the density on a bond between two like atoms of a non-metal or metalloid to those atoms.", "The remaining notes are on the crystal's structure and ground state.", "r²SCAN can choose the wrong magnetic order, or give one to a crystal that really has none."], "caution": "The crystal's structure or ground state is in some doubt; see the notes after the results.", "values": {"mean_charges_e": {"Sr": 1.51, "V": 1.3, "O": -1.46, "H": -0.68}, "mean_basin_volumes_Å3": {"Sr": 16.4, "V": 10.8, "O": 13.3, "H": 8.1}}, "structure": {"cell": {"a": 5.207, "c": 8.353}, "sites": [["Sr", "4b", 0, 0.5, 0.25], ["V", "4c", 0, 0, 0], ["O", "4a", 0, 0, 0.25], ["H", "8h", 0.2385, 0.7385, 0]], "relaxed_in": "r²SCAN", "starting_structure": "a calculated one, made by putting other elements into a structure from the Materials Project or the Crystallography Open Database and relaxing it with the learned potential PET-OMat"}, "ground_state": {"method": "r²SCAN", "program": "our DFT code", "energy_above_hull_meV_per_atom": 5, "magnetic_order": "antiferromagnetic"}, "notes_on_the_results": {"notes": ["The remaining notes are on the crystal's structure and ground state.", "Without a U, the gap in r²SCAN of a compound with moments on an open d shell can be several times too narrow."]}, "run_times": {"this_property": ["Our DFT code, r²SCAN single point with Bader charges (10 atoms, 7×7×7 k-mesh, spin-polarised): 23 s on 4 vCPUs (Intel Xeon)."]}}